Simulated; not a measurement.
{"series": "Dopants on 3.12% of the Si sites of SiGe (7.3×10²⁰ cm⁻³)", "what_changes": "the dopant", "about": "These values are gathered from the members' own records, and the series may have further members that aren't given here. A pair of members is compared in the methods that have both. The methods disagree on it if two put it in opposite orders, each by more than any stated margin, and it's otherwise too close to tell if one is within that margin. Signs are counted likewise. A percentage is null where the mean size is within the margin. Agreement between methods doesn't show that they're right.", "quantities": [{"quantity": "free electrons for each dopant, with holes negative", "methods_and_checks": ["Plane-wave PAW calculations in VASP 6.6.1 (our patched build) of ordered supercells with the undoped lattice, on r²SCAN's structures (with rVV10 in a layered host), with no spin–orbit coupling. Our own script unfolds their bands onto the host's."], "members": [{"member": "Be", "HSE06": -2.0, "r²SCAN": -2.0, "TASK": -2.0, "LAK": -2.0}, {"member": "B", "HSE06": -1.0, "r²SCAN": -1.0, "TASK": -1.0, "LAK": -1.0}, {"member": "C", "note": "In HSE06, r²SCAN, TASK and LAK other states lie between the host's edges, so the cell's own gap is narrower.", "HSE06": 0.0, "r²SCAN": 0.0, "TASK": 0.0, "LAK": 0.0}, {"member": "N", "HSE06": 0.0, "r²SCAN": 0.0, "TASK": 0.0, "LAK": 0.0}, {"member": "O", "note": "It lowers its site's symmetry to the point group 3m. Another site or form lies close, and the other methods might prefer it. In HSE06, r²SCAN, TASK and LAK other states lie between the host's edges, so the cell's own gap is narrower.", "HSE06": 0.0, "r²SCAN": 0.0, "TASK": 0.0, "LAK": 0.0}, {"member": "Mg", "note": "In HSE06 and LAK it has a moment. In HSE06 and LAK its carriers are neither clearly free nor clearly bound. In HSE06 and LAK a band edge isn't well defined.", "r²SCAN": -2.0, "TASK": -2.0}, {"member": "Al", "HSE06": -1.0, "r²SCAN": -1.0, "TASK": -1.0, "LAK": -1.0}, {"member": "P", "HSE06": 1.0, "r²SCAN": 1.0, "TASK": 1.0, "LAK": 1.0}, {"member": "S", "note": "Another site or form lies close, and the other methods might prefer it. In HSE06, r²SCAN, TASK and LAK its carriers are neither clearly free nor clearly bound. In HSE06, r²SCAN, TASK and LAK a band edge isn't well defined."}, {"member": "V", "note": "In HSE06, r²SCAN, TASK and LAK it has a moment. In LAK it mixes so much with the band that its mass is rough.", "HSE06": -1.0, "r²SCAN": -1.0, "TASK": -1.0, "LAK": -1.0}, {"member": "Mn", "note": "In HSE06, r²SCAN, TASK and LAK it has a moment. In r²SCAN, TASK and LAK its carriers are neither clearly free nor clearly bound. In HSE06, r²SCAN, TASK and LAK a band edge isn't well defined.", "HSE06": 0.0}, {"member": "Zn", "note": "In HSE06, r²SCAN, TASK and LAK its effect on the Fermi level is uncertain. In HSE06, r²SCAN, TASK and LAK it mixes so much with the band that its mass is rough.", "HSE06": -2.0, "r²SCAN": -2.0, "TASK": -2.0, "LAK": -2.0}, {"member": "Ga", "HSE06": -1.0, "r²SCAN": -1.0, "TASK": -1.0, "LAK": -1.0}, {"member": "Se", "note": "In HSE06, r²SCAN, TASK and LAK its carriers are neither clearly free nor clearly bound. In HSE06, r²SCAN, TASK and LAK a band edge isn't well defined."}, {"member": "Cd", "note": "In HSE06 and LAK it has a moment. In HSE06, r²SCAN, TASK and LAK its carriers are neither clearly free nor clearly bound. In HSE06, r²SCAN, TASK and LAK a band edge isn't well defined."}, {"member": "In", "HSE06": -1.0, "r²SCAN": -1.0, "TASK": -1.0, "LAK": -1.0}, {"member": "Sn", "HSE06": 0.0, "r²SCAN": 0.0, "TASK": 0.0, "LAK": 0.0}, {"member": "Sb", "HSE06": 1.0, "r²SCAN": 1.0, "TASK": 1.0, "LAK": 1.0}, {"member": "Tl", "note": "In LAK it mixes so much with the band that its mass is rough.", "HSE06": -1.0, "r²SCAN": -1.0, "TASK": -1.0, "LAK": -1.0}, {"member": "Pb", "HSE06": 0.0, "r²SCAN": 0.0, "TASK": 0.0, "LAK": 0.0}, {"member": "Bi", "note": "In HSE06, r²SCAN, TASK and LAK its effect on the Fermi level is uncertain. In HSE06, r²SCAN, TASK and LAK it mixes so much with the band that its mass is rough.", "HSE06": 1.0, "r²SCAN": 1.0, "TASK": 1.0, "LAK": 1.0}], "agreement": {"margin": 0.15, "all methods": {"on_each_member's_sign": {"agree": 12, "disagree": 0, "too_close_to_tell": 5}, "on_each_pair's_order": {"agree": 105, "disagree": 0, "too_close_to_tell": 31}}, "r²SCAN against HSE06": {"on_each_member's_sign": {"agree": 11, "disagree": 0, "too_close_to_tell": 5}, "on_each_pair's_order": {"agree": 91, "disagree": 0, "too_close_to_tell": 29}, "mean_difference": 0.0, "mean_absolute_difference_as_percent_of_the_mean_size": 0.0, "mean_absolute_difference_in_changes_between_members_as_percent_of_their_mean_size": 0.0}, "TASK against HSE06": {"on_each_member's_sign": {"agree": 11, "disagree": 0, "too_close_to_tell": 5}, "on_each_pair's_order": {"agree": 91, "disagree": 0, "too_close_to_tell": 29}, "mean_difference": 0.0, "mean_absolute_difference_as_percent_of_the_mean_size": 0.0, "mean_absolute_difference_in_changes_between_members_as_percent_of_their_mean_size": 0.0}, "LAK against HSE06": {"on_each_member's_sign": {"agree": 11, "disagree": 0, "too_close_to_tell": 5}, "on_each_pair's_order": {"agree": 91, "disagree": 0, "too_close_to_tell": 29}, "mean_difference": 0.0, "mean_absolute_difference_as_percent_of_the_mean_size": 0.0, "mean_absolute_difference_in_changes_between_members_as_percent_of_their_mean_size": 0.0}}}, {"quantity": "the change in the gap between the host's band edges, at the undoped lattice, in eV", "methods_and_checks": ["Plane-wave PAW calculations in VASP 6.6.1 (our patched build) of ordered supercells with the undoped lattice, on r²SCAN's structures (with rVV10 in a layered host), with no spin–orbit coupling. Our own script unfolds their bands onto the host's. None of these functionals has the carriers' dynamical screening, which narrows a real doped crystal's gap, and only the hybrid has part of their exchange. The gap's narrowing by carriers missed our check: for Si in β-Ga₂O₃ and Zn in GaAs, HSE06 gave only about 12% of that inferred from measurements, and the meta-GGAs about 5%. For 11 isovalent dopants in tetrahedral hosts and In₂O₃, HSE06's change of gap, with the lattice free, always had the measured sign, and a median error of 0.02 eV, or 18% (15 to 34% in the meta-GGAs). It missed our check on the differences between one host's dopants. The array's shape matters. For 147 dopants in two shapes of cell, scaled to one concentration, r²SCAN's change of gap differed by a median of 0.012 eV (28% of it), and for one in ten by over 0.04 eV, or more than its own size. The edges are the host's own, at Γ and at 0.83 of the way from Γ to X, and each is the mean of any states that the dopant splits, at one k-point of the cell. Its own states, a split-off one or another valley may lie further into the gap."], "members": [{"member": "Be", "HSE06": -0.136, "r²SCAN": -0.082, "TASK": -0.094, "LAK": -0.097}, {"member": "B", "HSE06": -0.037, "r²SCAN": -0.013, "TASK": -0.019, "LAK": -0.014}, {"member": "C", "note": "In HSE06, r²SCAN, TASK and LAK other states lie between the host's edges, so the cell's own gap is narrower.", "HSE06": 0.001, "r²SCAN": -0.005, "TASK": -0.012, "LAK": -0.008}, {"member": "N", "HSE06": 0.095, "r²SCAN": 0.09, "TASK": 0.067, "LAK": 0.074}, {"member": "O", "note": "It lowers its site's symmetry to the point group 3m. Another site or form lies close, and the other methods might prefer it. In HSE06, r²SCAN, TASK and LAK other states lie between the host's edges, so the cell's own gap is narrower.", "HSE06": 0.211, "r²SCAN": 0.224, "TASK": 0.217, "LAK": 0.195}, {"member": "Mg", "note": "In HSE06 and LAK it has a moment. In HSE06 and LAK its carriers are neither clearly free nor clearly bound. In HSE06 and LAK a band edge isn't well defined.", "r²SCAN": -0.202, "TASK": -0.207}, {"member": "Al", "HSE06": -0.074, "r²SCAN": -0.046, "TASK": -0.049, "LAK": -0.055}, {"member": "P", "HSE06": -0.014, "r²SCAN": -0.007, "TASK": -0.023, "LAK": -0.008}, {"member": "S", "note": "Another site or form lies close, and the other methods might prefer it. In HSE06, r²SCAN, TASK and LAK its carriers are neither clearly free nor clearly bound. In HSE06, r²SCAN, TASK and LAK a band edge isn't well defined."}, {"member": "V", "note": "In HSE06, r²SCAN, TASK and LAK it has a moment. In LAK it mixes so much with the band that its mass is rough.", "HSE06": 0.067, "r²SCAN": 0.117, "TASK": 0.102, "LAK": 0.083}, {"member": "Mn", "note": "In HSE06, r²SCAN, TASK and LAK it has a moment. In r²SCAN, TASK and LAK its carriers are neither clearly free nor clearly bound. In HSE06, r²SCAN, TASK and LAK a band edge isn't well defined."}, {"member": "Zn", "note": "In HSE06, r²SCAN, TASK and LAK its effect on the Fermi level is uncertain. In HSE06, r²SCAN, TASK and LAK it mixes so much with the band that its mass is rough.", "HSE06": -0.233, "r²SCAN": -0.173, "TASK": -0.188, "LAK": -0.207}, {"member": "Ga", "HSE06": -0.081, "r²SCAN": -0.054, "TASK": -0.058, "LAK": -0.066}, {"member": "Se", "note": "In HSE06, r²SCAN, TASK and LAK its carriers are neither clearly free nor clearly bound. In HSE06, r²SCAN, TASK and LAK a band edge isn't well defined."}, {"member": "Cd", "note": "In HSE06 and LAK it has a moment. In HSE06, r²SCAN, TASK and LAK its carriers are neither clearly free nor clearly bound. In HSE06, r²SCAN, TASK and LAK a band edge isn't well defined."}, {"member": "In", "HSE06": -0.141, "r²SCAN": -0.113, "TASK": -0.124, "LAK": -0.14}, {"member": "Sn", "HSE06": -0.036, "r²SCAN": -0.033, "TASK": -0.039, "LAK": -0.042}, {"member": "Sb", "HSE06": -0.033, "r²SCAN": -0.015, "TASK": -0.032, "LAK": -0.019}, {"member": "Tl", "note": "In LAK it mixes so much with the band that its mass is rough.", "HSE06": -0.185, "r²SCAN": -0.154, "TASK": -0.17, "LAK": -0.195}, {"member": "Pb", "HSE06": -0.069, "r²SCAN": -0.064, "TASK": -0.077, "LAK": -0.084}, {"member": "Bi", "note": "In HSE06, r²SCAN, TASK and LAK its effect on the Fermi level is uncertain. In HSE06, r²SCAN, TASK and LAK it mixes so much with the band that its mass is rough.", "HSE06": -0.074, "r²SCAN": -0.051, "TASK": -0.086, "LAK": -0.071}], "agreement": {"margin": 0.01, "all methods": {"on_each_member's_sign": {"agree": 15, "disagree": 0, "too_close_to_tell": 2}, "on_each_pair's_order": {"agree": 118, "disagree": 2, "too_close_to_tell": 16}}, "TASK against r²SCAN": {"on_each_member's_sign": {"agree": 15, "disagree": 0, "too_close_to_tell": 2}, "on_each_pair's_order": {"agree": 122, "disagree": 0, "too_close_to_tell": 14}, "mean_difference": -0.0124, "mean_absolute_difference_as_percent_of_the_mean_size": 14.6, "mean_absolute_difference_in_changes_between_members_as_percent_of_their_mean_size": 7.4}, "HSE06 against r²SCAN": {"on_each_member's_sign": {"agree": 14, "disagree": 0, "too_close_to_tell": 2}, "on_each_pair's_order": {"agree": 104, "disagree": 1, "too_close_to_tell": 15}, "mean_difference": -0.0225, "mean_absolute_difference_as_percent_of_the_mean_size": 30.8, "mean_absolute_difference_in_changes_between_members_as_percent_of_their_mean_size": 21.0}, "LAK against r²SCAN": {"on_each_member's_sign": {"agree": 14, "disagree": 0, "too_close_to_tell": 2}, "on_each_pair's_order": {"agree": 109, "disagree": 0, "too_close_to_tell": 11}, "mean_difference": -0.0172, "mean_absolute_difference_as_percent_of_the_mean_size": 22.2, "mean_absolute_difference_in_changes_between_members_as_percent_of_their_mean_size": 13.7}}}, {"quantity": "the change in the gap once the lattice is free, in eV", "methods_and_checks": ["Plane-wave PAW calculations in VASP 6.6.1 (our patched build) of ordered supercells with the undoped lattice, on r²SCAN's structures (with rVV10 in a layered host), with no spin–orbit coupling. Our own script unfolds their bands onto the host's. None of these functionals has the carriers' dynamical screening, which narrows a real doped crystal's gap, and only the hybrid has part of their exchange. The gap's narrowing by carriers missed our check: for Si in β-Ga₂O₃ and Zn in GaAs, HSE06 gave only about 12% of that inferred from measurements, and the meta-GGAs about 5%. For 11 isovalent dopants in tetrahedral hosts and In₂O₃, HSE06's change of gap, with the lattice free, always had the measured sign, and a median error of 0.02 eV, or 18% (15 to 34% in the meta-GGAs). It missed our check on the differences between one host's dopants. The array's shape matters. For 147 dopants in two shapes of cell, scaled to one concentration, r²SCAN's change of gap differed by a median of 0.012 eV (28% of it), and for one in ten by over 0.04 eV, or more than its own size. The edges are the host's own, at Γ and at 0.83 of the way from Γ to X, and each is the mean of any states that the dopant splits, at one k-point of the cell. Its own states, a split-off one or another valley may lie further into the gap. To that is added the undoped host's change of gap, in r²SCAN, under the strain that would free the doped cell."], "members": [{"member": "Be", "HSE06": -0.144, "r²SCAN": -0.09, "TASK": -0.102, "LAK": -0.106}, {"member": "B", "HSE06": -0.056, "r²SCAN": -0.032, "TASK": -0.038, "LAK": -0.033}, {"member": "C", "note": "In HSE06, r²SCAN, TASK and LAK other states lie between the host's edges, so the cell's own gap is narrower.", "HSE06": -0.023, "r²SCAN": -0.029, "TASK": -0.036, "LAK": -0.032}, {"member": "N", "HSE06": 0.073, "r²SCAN": 0.068, "TASK": 0.046, "LAK": 0.052}, {"member": "O", "note": "It lowers its site's symmetry to the point group 3m. Another site or form lies close, and the other methods might prefer it. In HSE06, r²SCAN, TASK and LAK other states lie between the host's edges, so the cell's own gap is narrower.", "HSE06": 0.196, "r²SCAN": 0.209, "TASK": 0.202, "LAK": 0.18}, {"member": "Mg", "note": "In HSE06 and LAK it has a moment. In HSE06 and LAK its carriers are neither clearly free nor clearly bound. In HSE06 and LAK a band edge isn't well defined.", "r²SCAN": -0.19, "TASK": -0.196}, {"member": "Al", "HSE06": -0.069, "r²SCAN": -0.041, "TASK": -0.044, "LAK": -0.05}, {"member": "P", "HSE06": -0.017, "r²SCAN": -0.01, "TASK": -0.026, "LAK": -0.011}, {"member": "S", "note": "Another site or form lies close, and the other methods might prefer it. In HSE06, r²SCAN, TASK and LAK its carriers are neither clearly free nor clearly bound. In HSE06, r²SCAN, TASK and LAK a band edge isn't well defined."}, {"member": "V", "note": "In HSE06, r²SCAN, TASK and LAK it has a moment. In LAK it mixes so much with the band that its mass is rough.", "HSE06": 0.074, "r²SCAN": 0.124, "TASK": 0.109, "LAK": 0.09}, {"member": "Mn", "note": "In HSE06, r²SCAN, TASK and LAK it has a moment. In r²SCAN, TASK and LAK its carriers are neither clearly free nor clearly bound. In HSE06, r²SCAN, TASK and LAK a band edge isn't well defined."}, {"member": "Zn", "note": "In HSE06, r²SCAN, TASK and LAK its effect on the Fermi level is uncertain. In HSE06, r²SCAN, TASK and LAK it mixes so much with the band that its mass is rough.", "HSE06": -0.231, "r²SCAN": -0.171, "TASK": -0.187, "LAK": -0.205}, {"member": "Ga", "HSE06": -0.078, "r²SCAN": -0.051, "TASK": -0.055, "LAK": -0.063}, {"member": "Se", "note": "In HSE06, r²SCAN, TASK and LAK its carriers are neither clearly free nor clearly bound. In HSE06, r²SCAN, TASK and LAK a band edge isn't well defined."}, {"member": "Cd", "note": "In HSE06 and LAK it has a moment. In HSE06, r²SCAN, TASK and LAK its carriers are neither clearly free nor clearly bound. In HSE06, r²SCAN, TASK and LAK a band edge isn't well defined."}, {"member": "In", "HSE06": -0.128, "r²SCAN": -0.1, "TASK": -0.11, "LAK": -0.126}, {"member": "Sn", "HSE06": -0.022, "r²SCAN": -0.019, "TASK": -0.025, "LAK": -0.028}, {"member": "Sb", "HSE06": -0.02, "r²SCAN": -0.002, "TASK": -0.019, "LAK": -0.007}, {"member": "Tl", "note": "In LAK it mixes so much with the band that its mass is rough.", "HSE06": -0.17, "r²SCAN": -0.139, "TASK": -0.155, "LAK": -0.179}, {"member": "Pb", "HSE06": -0.051, "r²SCAN": -0.046, "TASK": -0.06, "LAK": -0.066}, {"member": "Bi", "note": "In HSE06, r²SCAN, TASK and LAK its effect on the Fermi level is uncertain. In HSE06, r²SCAN, TASK and LAK it mixes so much with the band that its mass is rough.", "HSE06": -0.056, "r²SCAN": -0.033, "TASK": -0.068, "LAK": -0.053}], "agreement": {"margin": 0.01, "all methods": {"on_each_member's_sign": {"agree": 15, "disagree": 0, "too_close_to_tell": 2}, "on_each_pair's_order": {"agree": 114, "disagree": 4, "too_close_to_tell": 18}}, "TASK against r²SCAN": {"on_each_member's_sign": {"agree": 15, "disagree": 0, "too_close_to_tell": 2}, "on_each_pair's_order": {"agree": 118, "disagree": 1, "too_close_to_tell": 17}, "mean_difference": -0.0125, "mean_absolute_difference_as_percent_of_the_mean_size": 15.7, "mean_absolute_difference_in_changes_between_members_as_percent_of_their_mean_size": 7.9}, "HSE06 against r²SCAN": {"on_each_member's_sign": {"agree": 14, "disagree": 0, "too_close_to_tell": 2}, "on_each_pair's_order": {"agree": 102, "disagree": 0, "too_close_to_tell": 18}, "mean_difference": -0.0225, "mean_absolute_difference_as_percent_of_the_mean_size": 32.8, "mean_absolute_difference_in_changes_between_members_as_percent_of_their_mean_size": 22.6}, "LAK against r²SCAN": {"on_each_member's_sign": {"agree": 14, "disagree": 0, "too_close_to_tell": 2}, "on_each_pair's_order": {"agree": 106, "disagree": 0, "too_close_to_tell": 14}, "mean_difference": -0.0172, "mean_absolute_difference_as_percent_of_the_mean_size": 23.6, "mean_absolute_difference_in_changes_between_members_as_percent_of_their_mean_size": 14.5}}}, {"quantity": "the Fermi level's depth into the valence band, in eV", "methods_and_checks": ["Plane-wave PAW calculations in VASP 6.6.1 (our patched build) of ordered supercells with the undoped lattice, on r²SCAN's structures (with rVV10 in a layered host), with no spin–orbit coupling. Our own script unfolds their bands onto the host's. The rise of the absorption edge, or of the Fermi level over the valence edge, missed our check: for 10 donors in oxides and GaN, HSE06's was always above the measured one, by a median of 0.24 eV, or 82%, and the meta-GGAs' by 0.23 to 0.29 eV. It had the right order in 39 of the 41 pairs of one lab's samples that differ by over 0.05 eV. Between two shapes of cell, for 120 donors and acceptors in r²SCAN, the dopant's effect on the Fermi level differed by a median of 0.006 eV (2% of its depth), and for one in ten by over 0.04 eV (9%). Its effect on the mass differed by under 4% of the mass for nine in ten."], "members": [{"member": "Be", "HSE06": 0.427, "TASK": 0.469, "LAK": 0.408}, {"member": "B", "HSE06": 0.294, "TASK": 0.328, "LAK": 0.288}, {"member": "Al", "HSE06": 0.282, "TASK": 0.314, "LAK": 0.274}, {"member": "V", "note": "In HSE06, r²SCAN, TASK and LAK it has a moment. In LAK it mixes so much with the band that its mass is rough.", "HSE06": 0.184, "LAK": 0.178}, {"member": "Zn", "note": "In HSE06, r²SCAN, TASK and LAK its effect on the Fermi level is uncertain. In HSE06, r²SCAN, TASK and LAK it mixes so much with the band that its mass is rough.", "HSE06": 0.395, "TASK": 0.433, "LAK": 0.371}, {"member": "Ga", "HSE06": 0.287, "TASK": 0.319, "LAK": 0.278}, {"member": "In", "HSE06": 0.27, "TASK": 0.3, "LAK": 0.257}, {"member": "Tl", "note": "In LAK it mixes so much with the band that its mass is rough.", "HSE06": 0.262, "TASK": 0.291, "LAK": 0.248}]}, {"quantity": "the holes' optical mass, in free electron masses", "methods_and_checks": ["Plane-wave PAW calculations in VASP 6.6.1 (our patched build) of ordered supercells with the undoped lattice, on r²SCAN's structures (with rVV10 in a layered host), with no spin–orbit coupling. Our own script unfolds their bands onto the host's. The masses missed our check against measured plasma energies: for 10 pairs of host and dopant, HSE06's median error was 32%, and the meta-GGAs' 19 to 34%. In HSE06, Mo in In₂O₃ got no mass, and counts as a miss. P in Ge was within 1%, Sn in In₂O₃ about 10% too light, C in GaAs 45% too heavy, and Nb in SrTiO₃ 65% too light. Two labs' masses for Al in ZnO themselves differ by a factor of 1.8. Between two shapes of cell, for 120 donors and acceptors in r²SCAN, the dopant's effect on the Fermi level differed by a median of 0.006 eV (2% of its depth), and for one in ten by over 0.04 eV (9%). Its effect on the mass differed by under 4% of the mass for nine in ten."], "members": [{"member": "Be", "HSE06": 0.342, "r²SCAN": 0.347, "TASK": 0.323, "LAK": 0.366}, {"member": "B", "HSE06": 0.316, "r²SCAN": 0.313, "TASK": 0.289, "LAK": 0.33}, {"member": "Al", "HSE06": 0.319, "r²SCAN": 0.317, "TASK": 0.293, "LAK": 0.334}, {"member": "V", "note": "In HSE06, r²SCAN, TASK and LAK it has a moment. In LAK it mixes so much with the band that its mass is rough.", "HSE06": 0.43, "LAK": 0.476}, {"member": "Zn", "note": "In HSE06, r²SCAN, TASK and LAK its effect on the Fermi level is uncertain. In HSE06, r²SCAN, TASK and LAK it mixes so much with the band that its mass is rough.", "HSE06": 0.354, "r²SCAN": 0.359, "TASK": 0.34, "LAK": 0.383}, {"member": "Ga", "HSE06": 0.315, "r²SCAN": 0.312, "TASK": 0.289, "LAK": 0.33}, {"member": "In", "HSE06": 0.323, "r²SCAN": 0.321, "TASK": 0.298, "LAK": 0.342}, {"member": "Tl", "note": "In LAK it mixes so much with the band that its mass is rough.", "HSE06": 0.326, "r²SCAN": 0.323, "TASK": 0.301, "LAK": 0.344}], "agreement": {"margin": 0.03, "all methods": {"on_each_member's_sign": {"agree": 8, "disagree": 0}, "on_each_pair's_order": {"agree": 11, "disagree": 0, "too_close_to_tell": 17}}, "LAK against HSE06": {"on_each_member's_sign": {"agree": 8, "disagree": 0}, "on_each_pair's_order": {"agree": 11, "disagree": 0, "too_close_to_tell": 17}, "mean_difference": 0.0225, "mean_absolute_difference_as_percent_of_the_mean_size": 6.6, "mean_absolute_difference_in_changes_between_members_as_percent_of_their_mean_size": 30.2}, "r²SCAN against HSE06": {"on_each_member's_sign": {"agree": 7, "disagree": 0}, "on_each_pair's_order": {"agree": 4, "disagree": 0, "too_close_to_tell": 17}, "mean_difference": -0.000429, "mean_absolute_difference_as_percent_of_the_mean_size": 1.0, "mean_absolute_difference_in_changes_between_members_as_percent_of_their_mean_size": null}, "TASK against HSE06": {"on_each_member's_sign": {"agree": 7, "disagree": 0}, "on_each_pair's_order": {"agree": 4, "disagree": 0, "too_close_to_tell": 17}, "mean_difference": -0.0231, "mean_absolute_difference_as_percent_of_the_mean_size": 7.1, "mean_absolute_difference_in_changes_between_members_as_percent_of_their_mean_size": null}}}, {"quantity": "the holes' optical mass over that of the undoped host's rigid bands with as many, less one, in %", "methods_and_checks": ["Plane-wave PAW calculations in VASP 6.6.1 (our patched build) of ordered supercells with the undoped lattice, on r²SCAN's structures (with rVV10 in a layered host), with no spin–orbit coupling. Our own script unfolds their bands onto the host's. Between two shapes of cell, for 120 donors and acceptors in r²SCAN, the dopant's effect on the Fermi level differed by a median of 0.006 eV (2% of its depth), and for one in ten by over 0.04 eV (9%). Its effect on the mass differed by under 4% of the mass for nine in ten."], "members": [{"member": "Be", "HSE06": -1.0, "r²SCAN": 1.0, "TASK": 2.0, "LAK": 2.0}, {"member": "B", "HSE06": 0.0, "r²SCAN": 0.0, "TASK": 0.0, "LAK": 0.0}, {"member": "Al", "HSE06": 1.0, "r²SCAN": 1.0, "TASK": 2.0, "LAK": 2.0}, {"member": "V", "note": "In HSE06, r²SCAN, TASK and LAK it has a moment. In LAK it mixes so much with the band that its mass is rough.", "HSE06": 35.0, "LAK": 45.0}, {"member": "Zn", "note": "In HSE06, r²SCAN, TASK and LAK its effect on the Fermi level is uncertain. In HSE06, r²SCAN, TASK and LAK it mixes so much with the band that its mass is rough.", "HSE06": 3.0, "r²SCAN": 5.0, "TASK": 7.0, "LAK": 7.0}, {"member": "Ga", "HSE06": -1.0, "r²SCAN": 0.0, "TASK": 0.0, "LAK": 0.0}, {"member": "In", "HSE06": 2.0, "r²SCAN": 3.0, "TASK": 3.0, "LAK": 4.0}, {"member": "Tl", "note": "In LAK it mixes so much with the band that its mass is rough.", "HSE06": 2.0, "r²SCAN": 3.0, "TASK": 4.0, "LAK": 5.0}], "agreement": {"margin": 8.0, "all methods": {"on_each_member's_sign": {"agree": 1, "disagree": 0, "too_close_to_tell": 7}, "on_each_pair's_order": {"agree": 7, "disagree": 0, "too_close_to_tell": 21}}, "LAK against HSE06": {"on_each_member's_sign": {"agree": 1, "disagree": 0, "too_close_to_tell": 7}, "on_each_pair's_order": {"agree": 7, "disagree": 0, "too_close_to_tell": 21}, "mean_difference": 3.0, "mean_absolute_difference_as_percent_of_the_mean_size": null, "mean_absolute_difference_in_changes_between_members_as_percent_of_their_mean_size": 33.0}, "r²SCAN against HSE06": {"on_each_member's_sign": {"agree": 0, "disagree": 0, "too_close_to_tell": 7}, "on_each_pair's_order": {"agree": 0, "disagree": 0, "too_close_to_tell": 21}, "mean_difference": 1.0, "mean_absolute_difference_as_percent_of_the_mean_size": null, "mean_absolute_difference_in_changes_between_members_as_percent_of_their_mean_size": null}, "TASK against HSE06": {"on_each_member's_sign": {"agree": 0, "disagree": 0, "too_close_to_tell": 7}, "on_each_pair's_order": {"agree": 0, "disagree": 0, "too_close_to_tell": 21}, "mean_difference": 1.71, "mean_absolute_difference_as_percent_of_the_mean_size": null, "mean_absolute_difference_in_changes_between_members_as_percent_of_their_mean_size": null}}}, {"quantity": "the lattice's mean linear strain over the dopants' density, in Å³", "methods_and_checks": ["r²SCAN in VASP 6.6.1 (our patched build): the stress of an ordered supercell, relaxed at the undoped lattice, over the host's stiffness. Against measured lattices, for 17 dopants in Si, Ge, diamond, GaAs, GaSb and two oxides, the median error in the strain over the dopants' density was 0.25 Å³, or 9%, with every sign right, which passed our check. In those oxides, Nb's in SrTiO₃ was 1% too large, and Sn's in In₂O₃ 37% too small. It has no layered host."], "members": [{"member": "Be", "r²SCAN": -2.55}, {"member": "B", "r²SCAN": -5.62}, {"member": "C", "note": "In HSE06, r²SCAN, TASK and LAK other states lie between the host's edges, so the cell's own gap is narrower.", "r²SCAN": -6.98}, {"member": "N", "r²SCAN": -6.33}, {"member": "O", "note": "It lowers its site's symmetry to the point group 3m. Another site or form lies close, and the other methods might prefer it. In HSE06, r²SCAN, TASK and LAK other states lie between the host's edges, so the cell's own gap is narrower.", "r²SCAN": -4.45}, {"member": "Mg", "note": "In HSE06 and LAK it has a moment. In HSE06 and LAK its carriers are neither clearly free nor clearly bound. In HSE06 and LAK a band edge isn't well defined.", "r²SCAN": 3.39}, {"member": "Al", "r²SCAN": 1.48}, {"member": "P", "r²SCAN": -0.92}, {"member": "S", "note": "Another site or form lies close, and the other methods might prefer it. In HSE06, r²SCAN, TASK and LAK its carriers are neither clearly free nor clearly bound. In HSE06, r²SCAN, TASK and LAK a band edge isn't well defined.", "r²SCAN": 1.13}, {"member": "V", "note": "In HSE06, r²SCAN, TASK and LAK it has a moment. In LAK it mixes so much with the band that its mass is rough.", "r²SCAN": 2.11}, {"member": "Mn", "note": "In HSE06, r²SCAN, TASK and LAK it has a moment. In r²SCAN, TASK and LAK its carriers are neither clearly free nor clearly bound. In HSE06, r²SCAN, TASK and LAK a band edge isn't well defined.", "r²SCAN": 1.33}, {"member": "Zn", "note": "In HSE06, r²SCAN, TASK and LAK its effect on the Fermi level is uncertain. In HSE06, r²SCAN, TASK and LAK it mixes so much with the band that its mass is rough.", "r²SCAN": 0.57}, {"member": "Ga", "r²SCAN": 0.89}, {"member": "Se", "note": "In HSE06, r²SCAN, TASK and LAK its carriers are neither clearly free nor clearly bound. In HSE06, r²SCAN, TASK and LAK a band edge isn't well defined.", "r²SCAN": 2.73}, {"member": "Cd", "note": "In HSE06 and LAK it has a moment. In HSE06, r²SCAN, TASK and LAK its carriers are neither clearly free nor clearly bound. In HSE06, r²SCAN, TASK and LAK a band edge isn't well defined.", "r²SCAN": 3.46}, {"member": "In", "r²SCAN": 4.03}, {"member": "Sn", "r²SCAN": 4.15}, {"member": "Sb", "r²SCAN": 3.71}, {"member": "Tl", "note": "In LAK it mixes so much with the band that its mass is rough.", "r²SCAN": 4.57}, {"member": "Pb", "r²SCAN": 5.29}, {"member": "Bi", "note": "In HSE06, r²SCAN, TASK and LAK its effect on the Fermi level is uncertain. In HSE06, r²SCAN, TASK and LAK it mixes so much with the band that its mass is rough.", "r²SCAN": 5.27}]}, {"quantity": "the scattering potential for holes, in eV Å³", "methods_and_checks": ["Plane-wave PAW calculations in VASP 6.6.1 (our patched build) of ordered supercells with the undoped lattice, on r²SCAN's structures (with rVV10 in a layered host), with no spin–orbit coupling. Our own script unfolds their bands onto the host's. The array folds host states near the valence edge onto each other, and the dopant's self-consistent potential mixes them. The scattering potential is the root-mean-square matrix element between those that first become nearly level, about 0.34 eV from the edge and 0.57 Å⁻¹ apart, times the cell's volume. Where a second band is nearly level at the same wavevector, the mean includes the element with it too, which may be zero by symmetry. In the Born approximation the rate of scattering between them goes as its square. It isn't a mobility, and says nothing of scattering between other states. It's left out where the dopant mixes them strongly with further levels. It hasn't been checked against measurements."], "members": [{"member": "Be", "HSE06": 96.0, "r²SCAN": 87.0, "TASK": 97.0, "LAK": 97.0}, {"member": "B", "HSE06": 30.0, "r²SCAN": 29.0, "TASK": 32.0, "LAK": 30.0}, {"member": "Al", "HSE06": 67.0, "r²SCAN": 64.0, "TASK": 68.0, "LAK": 70.0}, {"member": "V", "note": "In HSE06, r²SCAN, TASK and LAK it has a moment. In LAK it mixes so much with the band that its mass is rough.", "HSE06": 78.0}, {"member": "Zn", "note": "In HSE06, r²SCAN, TASK and LAK its effect on the Fermi level is uncertain. In HSE06, r²SCAN, TASK and LAK it mixes so much with the band that its mass is rough.", "HSE06": 170.0, "r²SCAN": 150.0, "TASK": 170.0, "LAK": 170.0}, {"member": "Ga", "HSE06": 70.0, "r²SCAN": 66.0, "TASK": 72.0, "LAK": 75.0}, {"member": "In", "HSE06": 120.0, "r²SCAN": 110.0, "TASK": 120.0, "LAK": 130.0}, {"member": "Tl", "note": "In LAK it mixes so much with the band that its mass is rough.", "HSE06": 150.0, "r²SCAN": 140.0, "TASK": 150.0, "LAK": 160.0}], "agreement": {"margin": 10.0, "all methods": {"on_each_member's_sign": {"agree": 7, "disagree": 0}, "on_each_pair's_order": {"agree": 19, "disagree": 0, "too_close_to_tell": 2}}, "r²SCAN against HSE06": {"on_each_member's_sign": {"agree": 7, "disagree": 0}, "on_each_pair's_order": {"agree": 19, "disagree": 0, "too_close_to_tell": 2}, "mean_difference": -8.14, "mean_absolute_difference_as_percent_of_the_mean_size": 8.1, "mean_absolute_difference_in_changes_between_members_as_percent_of_their_mean_size": 12.1}, "TASK against HSE06": {"on_each_member's_sign": {"agree": 7, "disagree": 0}, "on_each_pair's_order": {"agree": 20, "disagree": 0, "too_close_to_tell": 1}, "mean_difference": 0.857, "mean_absolute_difference_as_percent_of_the_mean_size": 0.9, "mean_absolute_difference_in_changes_between_members_as_percent_of_their_mean_size": 1.7}, "LAK against HSE06": {"on_each_member's_sign": {"agree": 7, "disagree": 0}, "on_each_pair's_order": {"agree": 19, "disagree": 0, "too_close_to_tell": 2}, "mean_difference": 4.14, "mean_absolute_difference_as_percent_of_the_mean_size": 4.1, "mean_absolute_difference_in_changes_between_members_as_percent_of_their_mean_size": 8.5}}}, {"quantity": "the gap between the cell's own filled and empty bands, at the undoped lattice, in eV", "methods_and_checks": ["Plane-wave PAW calculations in VASP 6.6.1 (our patched build) of ordered supercells with the undoped lattice, on r²SCAN's structures (with rVV10 in a layered host), with no spin–orbit coupling. Our own script unfolds their bands onto the host's. It's over the k-points that were run, and counts the dopant's own bands. It's negative where they overlap, and isn't given where the carriers are clearly free or a band is partly filled."], "members": [{"member": "C", "note": "In HSE06, r²SCAN, TASK and LAK other states lie between the host's edges, so the cell's own gap is narrower.", "HSE06": 0.923, "r²SCAN": 0.561, "TASK": 0.867, "LAK": 0.898}, {"member": "O", "note": "It lowers its site's symmetry to the point group 3m. Another site or form lies close, and the other methods might prefer it. In HSE06, r²SCAN, TASK and LAK other states lie between the host's edges, so the cell's own gap is narrower.", "HSE06": 0.487, "r²SCAN": 0.208, "TASK": 0.328, "LAK": 0.311}, {"member": "Mg", "note": "In HSE06 and LAK it has a moment. In HSE06 and LAK its carriers are neither clearly free nor clearly bound. In HSE06 and LAK a band edge isn't well defined.", "HSE06": -0.325}, {"member": "S", "note": "Another site or form lies close, and the other methods might prefer it. In HSE06, r²SCAN, TASK and LAK its carriers are neither clearly free nor clearly bound. In HSE06, r²SCAN, TASK and LAK a band edge isn't well defined.", "HSE06": 0.173, "r²SCAN": -0.068, "TASK": -0.021, "LAK": -0.009}, {"member": "V", "note": "In HSE06, r²SCAN, TASK and LAK it has a moment. In LAK it mixes so much with the band that its mass is rough."}, {"member": "Mn", "note": "In HSE06, r²SCAN, TASK and LAK it has a moment. In r²SCAN, TASK and LAK its carriers are neither clearly free nor clearly bound. In HSE06, r²SCAN, TASK and LAK a band edge isn't well defined.", "HSE06": -0.441}, {"member": "Zn", "note": "In HSE06, r²SCAN, TASK and LAK its effect on the Fermi level is uncertain. In HSE06, r²SCAN, TASK and LAK it mixes so much with the band that its mass is rough."}, {"member": "Se", "note": "In HSE06, r²SCAN, TASK and LAK its carriers are neither clearly free nor clearly bound. In HSE06, r²SCAN, TASK and LAK a band edge isn't well defined.", "HSE06": 0.161, "r²SCAN": -0.081, "TASK": 0.001, "LAK": -0.015}, {"member": "Cd", "note": "In HSE06 and LAK it has a moment. In HSE06, r²SCAN, TASK and LAK its carriers are neither clearly free nor clearly bound. In HSE06, r²SCAN, TASK and LAK a band edge isn't well defined.", "HSE06": -0.368}, {"member": "Sn", "HSE06": 1.055, "r²SCAN": 0.74, "TASK": 1.066, "LAK": 1.07}, {"member": "Tl", "note": "In LAK it mixes so much with the band that its mass is rough."}, {"member": "Pb", "HSE06": 1.023, "r²SCAN": 0.71, "TASK": 1.026, "LAK": 1.028}, {"member": "Bi", "note": "In HSE06, r²SCAN, TASK and LAK its effect on the Fermi level is uncertain. In HSE06, r²SCAN, TASK and LAK it mixes so much with the band that its mass is rough."}], "agreement": {"margin": 0.01, "all methods": {"on_each_member's_sign": {"agree": 4, "disagree": 2}, "on_each_pair's_order": {"agree": 14, "disagree": 1}}, "r²SCAN against HSE06": {"on_each_member's_sign": {"agree": 4, "disagree": 2}, "on_each_pair's_order": {"agree": 15, "disagree": 0}, "mean_difference": -0.292, "mean_absolute_difference_as_percent_of_the_mean_size": 45.8, "mean_absolute_difference_in_changes_between_members_as_percent_of_their_mean_size": 11.5}, "TASK against HSE06": {"on_each_member's_sign": {"agree": 4, "disagree": 1, "too_close_to_tell": 1}, "on_each_pair's_order": {"agree": 14, "disagree": 1}, "mean_difference": -0.0925, "mean_absolute_difference_as_percent_of_the_mean_size": 15.3, "mean_absolute_difference_in_changes_between_members_as_percent_of_their_mean_size": 21.7}, "LAK against HSE06": {"on_each_member's_sign": {"agree": 4, "disagree": 1, "too_close_to_tell": 1}, "on_each_pair's_order": {"agree": 14, "disagree": 0, "too_close_to_tell": 1}, "mean_difference": -0.0898, "mean_absolute_difference_as_percent_of_the_mean_size": 15.1, "mean_absolute_difference_in_changes_between_members_as_percent_of_their_mean_size": 22.5}}}, {"quantity": "the scattering potential for electrons, in eV Å³", "methods_and_checks": ["Plane-wave PAW calculations in VASP 6.6.1 (our patched build) of ordered supercells with the undoped lattice, on r²SCAN's structures (with rVV10 in a layered host), with no spin–orbit coupling. Our own script unfolds their bands onto the host's. The array folds host states near the conduction edge onto each other, and the dopant's self-consistent potential mixes them. The scattering potential is the root-mean-square matrix element between those that first become nearly level, about 0.04 eV from the edge and 0.57 Å⁻¹ apart, times the cell's volume. Where a second band is nearly level at the same wavevector, the mean includes the element with it too, which may be zero by symmetry. In the Born approximation the rate of scattering between them goes as its square. It isn't a mobility, and says nothing of scattering between other states. It's left out where the dopant mixes them strongly with further levels. It hasn't been checked against measurements."], "members": [{"member": "C", "note": "In HSE06, r²SCAN, TASK and LAK other states lie between the host's edges, so the cell's own gap is narrower.", "HSE06": 7.0, "r²SCAN": 4.0, "TASK": 3.0, "LAK": 6.0}, {"member": "P", "HSE06": 2.0, "r²SCAN": 8.0, "TASK": 18.0, "LAK": 10.0}, {"member": "Mn", "note": "In HSE06, r²SCAN, TASK and LAK it has a moment. In r²SCAN, TASK and LAK its carriers are neither clearly free nor clearly bound. In HSE06, r²SCAN, TASK and LAK a band edge isn't well defined.", "HSE06": 28.0}, {"member": "Sn", "HSE06": 18.0, "r²SCAN": 21.0, "TASK": 31.0, "LAK": 21.0}, {"member": "Sb", "HSE06": 6.0, "r²SCAN": 5.0, "TASK": 12.0, "LAK": 4.0}, {"member": "Pb", "HSE06": 39.0, "r²SCAN": 43.0, "TASK": 57.0, "LAK": 44.0}, {"member": "Bi", "note": "In HSE06, r²SCAN, TASK and LAK its effect on the Fermi level is uncertain. In HSE06, r²SCAN, TASK and LAK it mixes so much with the band that its mass is rough.", "HSE06": 48.0, "r²SCAN": 47.0, "TASK": 68.0, "LAK": 52.0}], "agreement": {"margin": 10.0, "all methods": {"on_each_member's_sign": {"agree": 3, "disagree": 0, "too_close_to_tell": 3}, "on_each_pair's_order": {"agree": 11, "disagree": 0, "too_close_to_tell": 4}}, "r²SCAN against HSE06": {"on_each_member's_sign": {"agree": 3, "disagree": 0, "too_close_to_tell": 3}, "on_each_pair's_order": {"agree": 11, "disagree": 0, "too_close_to_tell": 4}, "mean_difference": 1.33, "mean_absolute_difference_as_percent_of_the_mean_size": 15.0, "mean_absolute_difference_in_changes_between_members_as_percent_of_their_mean_size": 18.8}, "TASK against HSE06": {"on_each_member's_sign": {"agree": 3, "disagree": 0, "too_close_to_tell": 3}, "on_each_pair's_order": {"agree": 11, "disagree": 0, "too_close_to_tell": 4}, "mean_difference": 11.5, "mean_absolute_difference_as_percent_of_the_mean_size": 64.2, "mean_absolute_difference_in_changes_between_members_as_percent_of_their_mean_size": 46.8}, "LAK against HSE06": {"on_each_member's_sign": {"agree": 3, "disagree": 0, "too_close_to_tell": 3}, "on_each_pair's_order": {"agree": 11, "disagree": 0, "too_close_to_tell": 4}, "mean_difference": 2.83, "mean_absolute_difference_as_percent_of_the_mean_size": 19.2, "mean_absolute_difference_in_changes_between_members_as_percent_of_their_mean_size": 20.3}}}, {"quantity": "the Fermi level's depth into the conduction band, in eV", "methods_and_checks": ["Plane-wave PAW calculations in VASP 6.6.1 (our patched build) of ordered supercells with the undoped lattice, on r²SCAN's structures (with rVV10 in a layered host), with no spin–orbit coupling. Our own script unfolds their bands onto the host's. The rise of the absorption edge, or of the Fermi level over the valence edge, missed our check: for 10 donors in oxides and GaN, HSE06's was always above the measured one, by a median of 0.24 eV, or 82%, and the meta-GGAs' by 0.23 to 0.29 eV. It had the right order in 39 of the 41 pairs of one lab's samples that differ by over 0.05 eV. Between two shapes of cell, for 120 donors and acceptors in r²SCAN, the dopant's effect on the Fermi level differed by a median of 0.006 eV (2% of its depth), and for one in ten by over 0.04 eV (9%). Its effect on the mass differed by under 4% of the mass for nine in ten."], "members": [{"member": "P", "HSE06": 0.223, "r²SCAN": 0.213, "TASK": 0.216, "LAK": 0.203}, {"member": "Sb", "HSE06": 0.236, "r²SCAN": 0.227, "TASK": 0.23, "LAK": 0.219}, {"member": "Bi", "note": "In HSE06, r²SCAN, TASK and LAK its effect on the Fermi level is uncertain. In HSE06, r²SCAN, TASK and LAK it mixes so much with the band that its mass is rough.", "HSE06": 0.218, "r²SCAN": 0.211, "TASK": 0.222, "LAK": 0.211}], "agreement": {"margin": 0.03, "all methods": {"on_each_member's_sign": {"agree": 3, "disagree": 0}, "on_each_pair's_order": {"agree": 0, "disagree": 0, "too_close_to_tell": 3}}, "r²SCAN against HSE06": {"on_each_member's_sign": {"agree": 3, "disagree": 0}, "on_each_pair's_order": {"agree": 0, "disagree": 0, "too_close_to_tell": 3}, "mean_difference": -0.00867, "mean_absolute_difference_as_percent_of_the_mean_size": 3.8, "mean_absolute_difference_in_changes_between_members_as_percent_of_their_mean_size": null}, "TASK against HSE06": {"on_each_member's_sign": {"agree": 3, "disagree": 0}, "on_each_pair's_order": {"agree": 0, "disagree": 0, "too_close_to_tell": 3}, "mean_difference": -0.003, "mean_absolute_difference_as_percent_of_the_mean_size": 2.5, "mean_absolute_difference_in_changes_between_members_as_percent_of_their_mean_size": null}, "LAK against HSE06": {"on_each_member's_sign": {"agree": 3, "disagree": 0}, "on_each_pair's_order": {"agree": 0, "disagree": 0, "too_close_to_tell": 3}, "mean_difference": -0.0147, "mean_absolute_difference_as_percent_of_the_mean_size": 6.5, "mean_absolute_difference_in_changes_between_members_as_percent_of_their_mean_size": null}}}, {"quantity": "the electrons' optical mass, in free electron masses", "methods_and_checks": ["Plane-wave PAW calculations in VASP 6.6.1 (our patched build) of ordered supercells with the undoped lattice, on r²SCAN's structures (with rVV10 in a layered host), with no spin–orbit coupling. Our own script unfolds their bands onto the host's. The masses missed our check against measured plasma energies: for 10 pairs of host and dopant, HSE06's median error was 32%, and the meta-GGAs' 19 to 34%. In HSE06, Mo in In₂O₃ got no mass, and counts as a miss. P in Ge was within 1%, Sn in In₂O₃ about 10% too light, C in GaAs 45% too heavy, and Nb in SrTiO₃ 65% too light. Two labs' masses for Al in ZnO themselves differ by a factor of 1.8. Between two shapes of cell, for 120 donors and acceptors in r²SCAN, the dopant's effect on the Fermi level differed by a median of 0.006 eV (2% of its depth), and for one in ten by over 0.04 eV (9%). Its effect on the mass differed by under 4% of the mass for nine in ten."], "members": [{"member": "P", "HSE06": 0.376, "r²SCAN": 0.392, "TASK": 0.377, "LAK": 0.403}, {"member": "Sb", "HSE06": 0.36, "r²SCAN": 0.372, "TASK": 0.357, "LAK": 0.381}, {"member": "Bi", "note": "In HSE06, r²SCAN, TASK and LAK its effect on the Fermi level is uncertain. In HSE06, r²SCAN, TASK and LAK it mixes so much with the band that its mass is rough.", "HSE06": 0.378, "r²SCAN": 0.393, "TASK": 0.383, "LAK": 0.401}], "agreement": {"margin": 0.03, "all methods": {"on_each_member's_sign": {"agree": 3, "disagree": 0}, "on_each_pair's_order": {"agree": 0, "disagree": 0, "too_close_to_tell": 3}}, "r²SCAN against HSE06": {"on_each_member's_sign": {"agree": 3, "disagree": 0}, "on_each_pair's_order": {"agree": 0, "disagree": 0, "too_close_to_tell": 3}, "mean_difference": 0.0143, "mean_absolute_difference_as_percent_of_the_mean_size": 3.9, "mean_absolute_difference_in_changes_between_members_as_percent_of_their_mean_size": null}, "TASK against HSE06": {"on_each_member's_sign": {"agree": 3, "disagree": 0}, "on_each_pair's_order": {"agree": 0, "disagree": 0, "too_close_to_tell": 3}, "mean_difference": 0.001, "mean_absolute_difference_as_percent_of_the_mean_size": 0.8, "mean_absolute_difference_in_changes_between_members_as_percent_of_their_mean_size": null}, "LAK against HSE06": {"on_each_member's_sign": {"agree": 3, "disagree": 0}, "on_each_pair's_order": {"agree": 0, "disagree": 0, "too_close_to_tell": 3}, "mean_difference": 0.0237, "mean_absolute_difference_as_percent_of_the_mean_size": 6.4, "mean_absolute_difference_in_changes_between_members_as_percent_of_their_mean_size": null}}}, {"quantity": "the electrons' optical mass over that of the undoped host's rigid bands with as many, less one, in %", "methods_and_checks": ["Plane-wave PAW calculations in VASP 6.6.1 (our patched build) of ordered supercells with the undoped lattice, on r²SCAN's structures (with rVV10 in a layered host), with no spin–orbit coupling. Our own script unfolds their bands onto the host's. Between two shapes of cell, for 120 donors and acceptors in r²SCAN, the dopant's effect on the Fermi level differed by a median of 0.006 eV (2% of its depth), and for one in ten by over 0.04 eV (9%). Its effect on the mass differed by under 4% of the mass for nine in ten."], "members": [{"member": "P", "HSE06": 5.0, "r²SCAN": 7.0, "TASK": 7.0, "LAK": 8.0}, {"member": "Sb", "HSE06": 1.0, "r²SCAN": 1.0, "TASK": 2.0, "LAK": 2.0}, {"member": "Bi", "note": "In HSE06, r²SCAN, TASK and LAK its effect on the Fermi level is uncertain. In HSE06, r²SCAN, TASK and LAK it mixes so much with the band that its mass is rough.", "HSE06": 5.0, "r²SCAN": 7.0, "TASK": 9.0, "LAK": 7.0}], "agreement": {"margin": 8.0, "all methods": {"on_each_member's_sign": {"agree": 0, "disagree": 0, "too_close_to_tell": 3}, "on_each_pair's_order": {"agree": 0, "disagree": 0, "too_close_to_tell": 3}}, "r²SCAN against HSE06": {"on_each_member's_sign": {"agree": 0, "disagree": 0, "too_close_to_tell": 3}, "on_each_pair's_order": {"agree": 0, "disagree": 0, "too_close_to_tell": 3}, "mean_difference": 1.33, "mean_absolute_difference_as_percent_of_the_mean_size": null, "mean_absolute_difference_in_changes_between_members_as_percent_of_their_mean_size": null}, "TASK against HSE06": {"on_each_member's_sign": {"agree": 0, "disagree": 0, "too_close_to_tell": 3}, "on_each_pair's_order": {"agree": 0, "disagree": 0, "too_close_to_tell": 3}, "mean_difference": 2.33, "mean_absolute_difference_as_percent_of_the_mean_size": null, "mean_absolute_difference_in_changes_between_members_as_percent_of_their_mean_size": null}, "LAK against HSE06": {"on_each_member's_sign": {"agree": 0, "disagree": 0, "too_close_to_tell": 3}, "on_each_pair's_order": {"agree": 0, "disagree": 0, "too_close_to_tell": 3}, "mean_difference": 2.0, "mean_absolute_difference_as_percent_of_the_mean_size": null, "mean_absolute_difference_in_changes_between_members_as_percent_of_their_mean_size": null}}}]}